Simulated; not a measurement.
{"formula": "Ni2ScAsO6", "space_group": "R3", "property": "electronic permittivity and Born charges", "method": {"name": "HSE06 perturbation theory, with the ions held, on the structure from r²SCAN+U (U = 2.4 eV on Ni), in its magnetic order", "program": "dft", "known_error": "In our tests of HSE06 on 15 magnetic insulators, beside four in which it gave no value or didn't finish, the electronic permittivity was typically 6% from the measured one, and no crystal's mean error was much over 10%, except in two compounds of Eu, whose values were 20 and 51% too high."}, "notes": ["The indices and the reflectance, at normal incidence, hold well below the gap and above the vibrations, and the polarisability is by Clausius and Mossotti's relation. A single permittivity is a mean over directions, and the single index and the reflectance follow from the mean electronic permittivity. The principal indices are listed lowest first, and the birefringence is their spread.", "Tensors have x along a and y in the plane of a and b, and a Born tensor is that of the atom at its site's listed position, with a row for each direction of the field. An element's sites are numbered in the structure's order.", "The structure's stability wasn't tested in HSE06.", "The remaining notes are on the crystal's structure and ground state.", "In our tests on oxides of divalent Mn or Ni, the gap in r²SCAN with a U was mostly too narrow, by up to 1.8 eV.", "r²SCAN+U can choose the wrong magnetic order, or give one to a crystal that really has none."], "structure": {"cell": {"a": 5.05, "c": 13.698}, "sites": [["Ni", "3a", 0, 0, 0], ["Ni", "3a", 0, 0, 0.4927], ["Sc", "3a", 0, 0, 0.2032], ["As", "3a", 0, 0, 0.6944], ["O", "9b", 0.0091, 0.3726, 0.4281], ["O", "9b", 0.0506, 0.6727, 0.2722]], "relaxed_in": "r²SCAN+U (U = 2.4 eV on Ni)", "starting_structure": "a calculated one from the Alexandria database"}, "values": {"electronic_permittivity": 4.26, "refractive_index": 2.06, "principal_refractive_indices": [2.053, 2.069, 2.069], "birefringence": 0.016, "reflectance_below_the_gap": 0.121, "electronic_polarisability_Å3_per_formula_unit": 12.5, "electronic_permittivity_tensor": [[4.28, 0, 0], [0, 4.28, 0], [0, 0, 4.21]], "born_charges_e": [{"site": "Ni1", "mean": 1.94, "tensor": [[2.11, 0, 0], [0, 2.11, 0], [0, 0, 1.6]]}, {"site": "Ni2", "mean": 2.0, "tensor": [[1.89, 0.01, 0], [-0.01, 1.89, 0], [0, 0, 2.21]]}, {"site": "Sc", "mean": 4.08, "tensor": [[4.12, -0.36, 0], [0.36, 4.12, 0], [0, 0, 4.01]]}, {"site": "As", "mean": 4.92, "tensor": [[4.88, 0.29, 0], [-0.29, 4.88, 0], [0, 0, 5.0]]}, {"site": "O1", "mean": -2.14, "tensor": [[-2.24, -0.23, 0.26], [-0.29, -2.06, 0.56], [0.27, 0.62, -2.12]]}, {"site": "O2", "mean": -2.18, "tensor": [[-2.4, 0.27, -0.33], [0.28, -1.98, 0.53], [-0.32, 0.62, -2.15]]}]}, "ground_state": {"method": "r²SCAN+U", "program": "dft", "energy_above_hull_meV_per_atom": 44, "magnetic_order": "ferrimagnetic"}, "notes_on_the_results": {"notes": ["The remaining notes are on the crystal's structure and ground state.", "Its opposed Ni moments are equal, as in an antiferromagnet, and it counts as ferrimagnetic only because no symmetry relates their sites."]}, "run_times": {"this_property": ["HSE06 single point (10 atoms, 3×3×3 k-mesh, spin-polarised): 17 s on 16 vCPUs (Intel Xeon).", "HSE06 DFPT permittivity and Born charges with their ground state (10 atoms, 3×3×3 k-mesh, further k-points of its own for the field's response, spin-polarised): 3.3 min on 16 vCPUs (Intel Xeon).", "Together these used 57 vCPU-minutes."]}}